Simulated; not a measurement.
{"formula": "IrAs3", "space_group": "Im-3", "property": "relaxed structure and ground state", "method": {"name": "r²SCAN+D3", "program": "dft", "in_general": "The crystal is relaxed with density functional theory in a plane-wave PAW code, using r²SCAN+D3, with spin. That is r²SCAN, a meta-GGA functional, with the D3(BJ) correction for dispersion forces. DFT starts from a learned potential's guess (PET-MAD or PET-OMat) where that lies near the starting structure, and from the starting structure too where the guess goes far. A few collinear magnetic orders are tried wherever a moment survives, and the relaxation keeps the starting symmetry unless such an order lowers it. All this is at 0 K, for perfectly ordered crystals, without zero-point energy, spin–orbit coupling or a Hubbard U. D3 adds an attraction between pairs of atoms, whose strength goes by their elements and their numbers of neighbours. It is used with Becke–Johnson damping and without its three-body term. D4 has one, but its pair terms differ too, since they depend on charges and have other fitted numbers. In the binding between layers, chains or molecules, that difference outweighed the triples in about half of 38 crystals that we compared. For some elements the pairs' strength can change abruptly with the number of neighbours, which put steps of up to 75 meV per atom in the energies of their measured crystals as we scaled the cells. Such steps turned up with Cr, Mn, Fe, Co, Ni, Ge, Mo, Tc, Ru, Pd, In, Sn, W, Re, Tl and Pb, though seldom with some of them."}, "values": {"volume_Å3_per_atom": 19.04, "density_g_per_cm3": 9.09, "formation_energy_eV_per_atom": -0.505, "band_gap_eV": 0.44, "least_direct_gap_eV": 0.46, "magnetic_order": "none"}, "structure": {"cell": {"a": 8.477}, "sites": [["Ir", "8c", 0.25, 0.25, 0.25], ["As", "24g", 0, 0.145, 0.3479]], "relaxed_in": "r²SCAN+D3", "starting_structure": "a measured one from the Crystallography Open Database", "before_relaxation": {"space_group": "Im-3", "cell": {"a": 8.467}, "sites": [["Ir", "8c", 0.25, 0.25, 0.25], ["As", "24g", 0, 0.1454, 0.3477]]}}, "measured": ["Measured at an unlisted temperature: a = 8.467 Å (Acta Chemica Scandinavica A 28, 99, 1974; COD 9016517). The relaxed volume is 0.3% larger. In the measured cell, the relaxed fractional coordinates put every atom within 0.01 Å of its measured place."], "notes_on_the_results": {"notes": ["Relaxed IrAs₃: space group Im-3, 16 atoms in the primitive cell, 19.04 Å³ per atom, 9.09 g/cm³", "Neighbours: Ir has 6 As at 2.44 Å [IrAs₆ octahedron, angles 84 to 96°]. As has 2 Ir at 2.44 Å and 2 As at 2.46 and 2.58 Å.", "Formation energy: −0.505 eV per atom, from fcc Ir (space group Fm-3m) and grey As (space group R-3m).", "Magnetism: no moments survive from a start with parallel spins.", "Band gap (r²SCAN+D3): 0.44 eV, indirect, from Γ to P. The least direct gap is 0.46 eV, at Γ."]}, "run_times": {"this_calculation": ["r²SCAN+D3 single point, 3 runs (16 atoms): from 8 s (5×5×5 k-mesh) to 19 s (3×3×3 k-mesh, spin-polarised) on 4 vCPUs, summing to 41 s.", "r²SCAN+D3 relaxation (16 atoms, 4×4×4 k-mesh, 4 steps): 9 s on 4 vCPUs (AMD EPYC).", "r²SCAN+D3 single point with band energies (16 atoms, 5×5×5 k-mesh, bands at 35 k-points): 11 s on 16 vCPUs (AMD EPYC).", "r²SCAN+D3 single point with band energies (16 atoms, 5×5×5 k-mesh, bands at 4 k-points): 20 s on 4 vCPUs (Intel Xeon).", "s-dftd3, D3 dispersion energies at several volumes (16 atoms): 1 s on 4 vCPUs (AMD EPYC).", "Together these used 7.7 vCPU-minutes."]}}